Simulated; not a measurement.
{"formula": "La2IrAgAu", "space_group": "P4/nmm", "property": "orbital make-up of the electronic states", "method": {"name": "r²SCAN, with Löwdin's projections of the states", "program": "our DFT code", "known_error": "In our tests on 61 crystals, our DFT code and VASP agreed within 0.05 eV on a centre and 1 point on a share nine times in ten, but another choice of orbitals often changes a share by 10 to 60% of itself, and typically moves a centre by 0.1 eV, or by 0.3 for an early metal's d and 0.7 for a metal's p."}, "notes": ["Our DFT code projects the states on free atoms' orbitals, made orthogonal by Löwdin's method, and our own script averages over energy, so counts and shares are approximate.", "A shell's centre is the mean energy of the middle 80% of its filled states, over all its element's atoms, and its marks are the means around their 10% and 90% points. Its count includes its share of the bonds, so a formally empty shell has one too.", "Energies are from the Fermi level, and states are counted down to −12 eV, or −17 for La 5d. A shell may have gaps between its marks, so its centre is a mean and needn't be a level. Weight in a distant band can pull a mark far out, and the centre too.", "Densities of states are of both spins, and are converged to about 5%, except beside narrow peaks and in dips. Those at the Fermi level are averaged over about 0.1 eV, so beside a steep edge they take in its tail.", "The rest of the states lies in shells that aren't named, such as most elements' outer s, or in no orbital, as between the atoms. Most metals' empty p shells aren't projected on, so their neighbours' counts and shares take in part of that weight.", "The d shell of La is wide enough to take in part of the neighbours' states, so its weight in the filled states and at the Fermi level can be too high.", "The f shell of La is empty in the free atom, so its count is mixed in from other states, and its weight in the filled states and at the Fermi level depends much on the projection.", "These states are calculated without spin–orbit coupling, which would split Au 5d and Ir 5d."], "values": {"filled_shells": {"La 5d": {"electrons_per_atom": 2.1, "centre_eV": -2.54, "lower_mark_eV": -5.0, "upper_mark_eV": -0.4}, "La 4f": {"electrons_per_atom": 0.2, "centre_eV": -2.13, "lower_mark_eV": -4.1, "upper_mark_eV": -0.5}, "Ir 5d": {"electrons_per_atom": 8.1, "centre_eV": -2.39, "lower_mark_eV": -3.1, "upper_mark_eV": -1.6}, "Ag 4d": {"electrons_per_atom": 9.8, "centre_eV": -4.85, "lower_mark_eV": -6.0, "upper_mark_eV": -3.7}, "Au 5d": {"electrons_per_atom": 9.6, "centre_eV": -4.99, "lower_mark_eV": -5.9, "upper_mark_eV": -3.9}}, "states_at_the_fermi_level_per_eV_per_atom": 0.55, "mean_states_per_eV_per_atom_in_ranges_from_the_fermi_level": {"−1.5 to 0 eV": 0.36, "−0.3 to 0 eV": 0.45, "0 to 0.3 eV": 0.64, "0 to 1.5 eV": 0.84}, "shares_at_the_fermi_level_percent": {"La 5d": 53, "La 4f": 5, "Ir 5d": 5, "Au 5d": 2, "Ag 4d": 2, "the rest": 32}, "states_at_the_fermi_level_per_eV_per_atom_of_its_element": {"La 5d": 0.73, "La 4f": 0.073, "Ir 5d": 0.14, "Ag 4d": 0.047, "Au 5d": 0.067}}, "structure": {"origin_choice": 2, "cell": {"a": 4.267, "c": 13.835}, "sites": [["La", "2c", 0.25, 0.25, 0.198], ["La", "2c", 0.25, 0.25, 0.6057], ["Ir", "2c", 0.25, 0.25, 0.3892], ["Ag", "2a", 0.75, 0.25, 0], ["Au", "2c", 0.25, 0.25, 0.8588]], "relaxed_in": "r²SCAN", "starting_structure": "a calculated one from the Alexandria database"}, "ground_state": {"method": "r²SCAN", "program": "our DFT code", "energy_above_hull_meV_per_atom": 46, "magnetic_order": "none"}, "notes_on_the_results": {"notes": ["Within 1.5 eV of the Fermi level the density of states, per eV and atom and averaged over about 0.1 eV, is highest (1.65) at +1.40 eV. Within 1.5 eV of the Fermi level it is lowest (0.21) at −0.90 eV."]}, "run_times": {"this_property": ["Our DFT code, r²SCAN single point with density of states (10 atoms, 192 k-points, 1,125-point k-mesh for the density of states): 20 s on 16 vCPUs (AMD EPYC)."]}}